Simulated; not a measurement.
{"formula": "Cd5OS4", "space_group": "I-4m2", "property": "point defect", "of": {"defect": "Li on Cd's site", "site": ["Cd", "4e", 0, 0, 0.2165]}, "method": {"name": "HSE06 supercell at one k-point, with the atoms held where r²SCAN left them after a search in PBEsol, and corrected for its size", "program": "VASP 6.6.1, with our DFT code for the band gap and the permittivities, our DFT code for the step to the valence-band top, and pydefect 0.10.1 for the correction", "known_error": "Only two deep acceptors' levels were checked, which were 0.06 and 0.13 eV deeper than measured; it binds localised holes less deeply than our study in r²SCAN, by up to 2 eV in the widest gaps. Any check of this hybrid's levels against measurement, here or in the notes, used r²SCAN's step from the supercell's highest filled level to the valence-band top. None was repeated with the hybrid's own step, which is used here. That step is calculated in our DFT code, and is taken to be the same in VASP."}, "notes": ["Only the nearest neighbours are listed, so longer bonds may be left out.", "The remaining notes are on the crystal's structure and ground state.", "The gap of an oxide of Zn, Cd, In or tetravalent Sn in r²SCAN is often half the real one."], "values": {"host_band_gap_eV": 1.74, "stable_charges": [0, -1], "further_charges_may_be_stable": true, "transition_levels": [{"charges": "0/-1", "above_valence_band_eV": 0.53, "below_conduction_band_eV": 1.21}]}, "structure": {"cell": {"a": 4.093, "c": 27.639}, "sites": [["Cd", "2a", 0, 0, 0], ["Cd", "4e", 0, 0, 0.2165], ["Cd", "4e", 0, 0, 0.3913], ["O", "2c", 0, 0.5, 0.25], ["S", "4f", 0, 0.5, 0.0543], ["S", "4f", 0, 0.5, 0.6627]], "relaxed_in": "r²SCAN", "starting_structure": "a calculated one, made by putting other elements into a structure from the Materials Project or the Crystallography Open Database and relaxing it with the learned potential PET-OMat"}, "ground_state": {"method": "r²SCAN", "program": "our DFT code", "energy_above_hull_meV_per_atom": 48, "magnetic_order": "none"}, "notes_on_the_results": {"notes": ["Charges from +1 to −1 were calculated, in a supercell of 90 atoms whose images lie 12.3 Å apart. There, at one mean-value k-point, away from Γ, VASP relaxed eleven defect structures with PBEsol, and then, with r²SCAN, the best at each charge that the defect held. A relaxation stops, often at its first step in the second functional, once it is predicted to gain under 4 meV more in the first or 8 meV in the second, and that gain is counted. One that runs out of steps may have up to 50 meV left. The size correction (after Kumagai and Oba) uses a static permittivity of 9.7 to 10.2 by axis. Of three sites it is on the one that is lowest at a charge of −1, by 0.14 and 0.14 eV in PBEsol. Its other charges were started only there, and on another site its levels may differ.", "VASP then ran HSE06 on two of the defect's structures and on the perfect cell, with the atoms held. Those are the states that were stable in r²SCAN or might become so, and the hybrid hasn't tested any other charge. The valence-band top is the perfect cell's highest level, moved by HSE06's own step from its k-point to the true top, and the gap of 1.7 eV is HSE06's by our DFT code. The step from the perfect cell's highest filled level to the valence-band top is 0.10 eV, by two HSE06 runs in our DFT code on r²SCAN's structures: the perfect supercell at its one k-point, and the crystal's own cell on a k-mesh. Having only one k-point shifts that level, usually downwards through the exact exchange, and counting the step from it cancels that error.", "As the Fermi level rises through the gap, the defect's charge goes from 0 to −1. (0/−1) lies 0.53 eV above the valence-band top and 1.21 eV below the conduction-band bottom. No positive state was found to be stable in the gap (but no starting structure put a second hole into the first one's distortion).", "Counting from the valence-band top, the study from r²SCAN's energies, in the same gap, has (0/−1) at 0.69 eV. That study's energy at a charge of 0 isn't plain r²SCAN's, whose self-interaction tends to spread a carrier. The trapped hole's energy is taken from its orbital, as calculated in the same structure without that carrier.", "At a charge of −1, it has 2 O at 2.16 to 2.19 Å and 2 S at 2.45 Å, where Cd had 2 O at 2.25 Å and 2 S at 2.53 Å. At a charge of 0, with one unpaired electron and 89% of the atoms' spin on one O, it has 1 O at 1.82 Å and 2 S at 2.36 Å, where Cd had 2 O at 2.25 Å and 2 S at 2.53 Å (of which 1 O is now 3.49 Å away), and lies 0.8 Å off the site.", "With self-interaction taken out, the study in r²SCAN traps a hole 0.69 eV from the valence-band top, at a charge of 0. Methods can differ by half an eV or more on such a carrier, even on one structure."]}, "run_times": {"this_property": ["Our DFT code, r²SCAN single point (10 atoms, 49 k-points): 9 s on 4 vCPUs (AMD EPYC).", "Our DFT code, HSE06 single point with band energies (10 atoms, 81 k-points, bands at 1 k-point): 65 s on 16 vCPUs (AMD EPYC).", "Our DFT code, r²SCAN single point with band energies (10 atoms, 147 k-points, bands at 4 k-points): 14 s on 4 vCPUs (AMD EPYC).", "Our DFT code, r²SCAN DFPT Γ-point phonons, permittivity and Born charges with their ground state (10 atoms, 128 k-points, further k-points of its own for the field's response): 92 s on 16 vCPUs (AMD EPYC).", "pydefect, finite-size charge corrections, 16 runs: 2 to 3 s each on 4 vCPUs (AMD EPYC), summing to 44 s.", "Our DFT code, HSE06 single point of the perfect supercell for the step to the valence-band top (90 atoms, 1 k-point): 2.8 min on 16 vCPUs (Intel Xeon).", "Our DFT code, HSE06 single point with band edges for the step to the valence-band top (10 atoms, 72 k-points): 71 s on 16 vCPUs (Intel Xeon).", "Its runs, timed or not, include those on the perfect crystal, and the semilocal search for the defect's structures."]}}